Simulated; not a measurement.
{"formula": "V3Ge", "space_group": "Pm-3n", "property": "magnetic ground state among collinear orders", "method": {"name": "r²SCAN", "program": "dft", "known_error": "On metals of V to Ni other than oxides and halides in our tests, it told rightly whether a magnet has a net moment or is an antiferromagnet in 82 of 96, made strong magnets' net moments 14% too large on average, and gave moments to 13 of 22 that have no magnetic order."}, "notes": ["The moments are spins alone, and a site's is that within a sphere whose radius is about 0.4 of its atom's shortest bond.", "Moments that are too large can reverse the polarisation's sign, as they do in iron.", "In our tests r²SCAN made most magnetic metals' net moments too large, a few by over half. A weak moment can be several times too large, and even a large one may not be real."], "caution": "Some of these results are doubtful; see the notes after them.", "values": {"magnetic_order": "ferromagnetic", "kind_of_order_is_decided_in_this_method": false, "net_moment_μB_per_formula_unit": 0.49, "magnetisation_T": 0.11, "site_moments_μB": {"V": 0.12}, "spin_polarisation_at_fermi_level_percent": -33, "list_of_orders": [{"order": "parallel spins", "energy_meV_per_magnetic_atom": 0}, {"order": "spins opposed in all of the V–V pairs at 2.37 Å", "energy_meV_per_magnetic_atom": 1.1}, {"order": "no moments", "energy_meV_per_magnetic_atom": 1.8}]}, "structure": {"cell": {"a": 4.735}, "sites": [["V", "6c", 0.25, 0, 0.5], ["Ge", "2a", 0, 0, 0]], "relaxed_in": "r²SCAN", "starting_structure": "a measured one from the Crystallography Open Database"}, "ground_state": {"method": "r²SCAN", "program": "dft", "energy_above_hull_meV_per_atom": 0}, "notes_on_the_results": {"notes": ["By their coarse meshes of k-points, the list's energies can be several meV off.", "The polarisation is averaged over about 0.1 eV, and is negative since it favours the minority spin.", "The magnetic order is undecided, since the lowest states are too close to rank with confidence. One of them has opposed spins and no net moment, and the values are for another. DFT often gives a metal weak moments that the real one lacks, so this one's may not be real.", "This is the lowest state found from ten collinear starts. The list's distances and energies, per V, are from rougher runs with fewer k-points, on the structure relaxed from parallel spins. With the full k-points, and relaxed only where that promised a gain, the best other state lies 1.1 meV per V higher."]}}